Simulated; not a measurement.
{"formula": "NbNiRu2", "space_group": "P4/mmm", "property": "Mössbauer parameters", "of": {"nucleus": "99Ru"}, "method": {"name": "r²SCAN", "program": "dft", "known_error": "In our tests its isomer shifts missed 11 measured ones by 0.06 mm/s on average, of a range of 1.9."}, "notes": ["The parameters are for atoms at rest. Velocities are for the γ ray of 89.4 keV. The coupling is eQVzz, for the excited level's tabulated quadrupole moment Q of +231 mb (Stone, IAEA, INDC(NDS)-0833, 2021).", "The isomer shift is against Ru metal, from the density at the nucleus by a straight line that is fitted to the measured shifts of 11 sites. Four of those are complex ions, which we calculated in salts of our own choice. We haven't compared this nucleus's calculated couplings with measured ones.", "Where the asymmetry is near 1, the signs and Vzz's axis say little."], "values": {"sites": {"Ru": {"isomer_shift_mm_per_s": 0.03, "quadrupole_coupling_mm_per_s": 0.18, "Vzz_1e21_V_per_m2": 2.3, "asymmetry": 1.0}}}, "structure": {"cell": {"a": 3.836, "c": 3.721}, "sites": [["Nb", "1a", 0, 0, 0], ["Ni", "1c", 0.5, 0.5, 0], ["Ru", "2e", 0, 0.5, 0.5]], "relaxed_in": "r²SCAN", "starting_structure": "a calculated one from the Alexandria database"}, "ground_state": {"method": "r²SCAN", "program": "dft", "energy_above_hull_meV_per_atom": 0, "magnetic_order": "none"}, "notes_on_the_results": {"notes": ["At Ru the asymmetry is so near 1 that the quadrupole coupling and Vzz have no sign.", "By Löwdin's projections, Ru's d orbitals hold 7.32 electrons, and dxy + dx²−y² − (dxz + dyz)/2 − dz² is +0.07, with z along the axis of Vzz. These counts move charge from anions to cations, so they compare only between sites with like neighbours, and to about 0.03 electron. A positive imbalance makes Vzz more positive, but uneven p orbitals, which aren't counted, often outweigh it."]}, "run_times": {"this_property": ["r²SCAN single point with electric field gradients (4 atoms, 18,000 k-points): 17 s on 16 vCPUs (AMD EPYC).", "r²SCAN single point with electric field gradients (4 atoms, 6,750 k-points): 32 s on 4 vCPUs (AMD EPYC).", "r²SCAN single point (4 atoms, 3,744 k-points): 26 s on 4 vCPUs (AMD EPYC).", "Together these used 8.4 vCPU-minutes."]}}